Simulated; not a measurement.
{"formula": "GaPuF6", "space_group": "Fm-3m", "property": "electric field gradients and quadrupole couplings", "method": {"name": "r²SCAN+U (U = 1 eV on Pu)", "program": "dft", "known_error": "In our tests on 74 crystals, none a known magnet or with a U, 83 quadrupole couplings lay typically 10% from the measured ones, but small ones can be far off, and in four salts with nearly degenerate d orbitals Fe's Mössbauer splittings were mostly 1.6 to 3 times too large."}, "notes": ["The gradients are for atoms at rest. Vzz is the tensor's principal value of largest size. A coupling is the size of eQVzz/h, for the isotope's tabulated quadrupole moment Q (Stone, IAEA, INDC(NDS)-0833, 2021).", "Spin–orbit coupling is left out, which can move the gradients at and beside Pu. In our tests it moved some heavy elements' by next to nothing, and Bi's in Bi₂Se₃ by over half.", "The remaining notes are on the crystal's structure and ground state.", "With spin–orbit coupling a gap in r²SCAN+U is usually too narrow, so it needn't be nearer the real one than the gap without.", "r²SCAN+U can choose the wrong magnetic order, or give one to a crystal that really has none."], "caution": "The crystal's structure or ground state is in some doubt; see the notes after the results.", "values": {"sites": {"Ga": {"Vzz_1e21_V_per_m2": -0.99, "asymmetry": 0.0, "isotope": "69Ga", "quadrupole_coupling_size_MHz": 4.09, "highest_NQR_line_MHz": 2.04}, "Pu": {"Vzz_1e21_V_per_m2": null}, "F": {"Vzz_1e21_V_per_m2": 10.6, "asymmetry": 0.01, "Vzz_axis": "along ⟨100⟩ (towards a neighbouring Ga)"}}}, "structure": {"cell": {"a": 8.364}, "sites": [["Ga", "4a", 0, 0, 0], ["Pu", "4b", 0.5, 0.5, 0.5], ["F", "24e", 0.2258, 0, 0]], "relaxed_in": "r²SCAN+U (U = 1 eV on Pu)", "starting_structure": "a calculated one from the Alexandria database"}, "ground_state": {"method": "r²SCAN+U", "program": "dft", "energy_above_hull_meV_per_atom": 89, "magnetic_order": "ferromagnetic", "kind_of_order_is_decided_in_this_method": false}, "notes_on_the_results": {"notes": ["In 10²¹ V/m², Vzz comes out as +7.04 (asymmetry 0.00) at Pu. That isn't given as a value, since the f shell may be partly filled, and this calculation can't be relied on for which of its orbitals are filled.", "Among the atoms of F, Vzz lies along 3 different directions.", "By Löwdin's projections, F's p orbital along the axis of Vzz holds 1.77 electrons, and the two across it 1.92 each on average. These counts move charge from anions to cations, so they compare only between sites with like neighbours, and to about 0.03 electron. In our tests an imbalance of under 0.2 electron followed the gradient poorly.", "The gradients are those of the magnetic state, whose order, uneven filling of the orbitals or slight distortion can give a site a gradient or an asymmetry that the structure's symmetry forbids. Where it makes a site's atoms differ, the largest is given. Vzz runs from +10.2 to +10.6 at F. An NQR line leaves out the hyperfine field of that order, which would split it.", "The remaining notes are on the crystal's structure and ground state.", "The ground state's moments on plutonium are the spins alone, without the orbital moments that spin–orbit coupling brings. The real moments on plutonium, and their order, may be quite different, or they may vanish.", "The magnetic order is undecided, since the lowest states are too close to rank with confidence.", "The gap depends on the order: in r²SCAN+U and on the same k-points, another state, with opposed spins and no net moment, has a gap that is 0.05 eV wider.", "An order of the f orbitals strains the crystal by up to 0.4% and shifts atoms by up to 0.01 Å, which is averaged out in the structure that is given.", "The electrons with a U may settle in several states, and this is the lowest that a search found in this cell."]}, "run_times": {"this_property": ["r²SCAN+U single point with electric field gradients (8 atoms, 8×8×8 k-mesh, spin-polarised): 59 s on 4 vCPUs (Intel Xeon).", "r²SCAN+U single point (8 atoms, 8×8×8 k-mesh, spin-polarised): 66 s on 4 vCPUs (Intel Xeon).", "Together these used 8.3 vCPU-minutes."]}}